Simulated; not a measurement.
{"step": "Ni(PF3)3* → Ni(PF3)2* + PF3*", "face": "δ-Ni₂Si(100)", "about": "Part of a network of reactions for the thermal atomic layer deposition of Ni2Si on itself. The slab was cut from the crystal at rev-vdW-DF2's lattice (a = 5.016, b = 3.715, c = 7.040 Å), and is 6.9 Å thick, with its lowest 44% of atoms held and Ni outermost. In rev-vdW-DF2 it had the lowest surface energy, by only 1 to 3%, of 57 endings of 9 low-index faces that aren't polar, each in its smallest cell, at chemical potentials midway between those of the film's equilibria with its two neighbouring solids. In rev-vdW-DF2's tests of this slab with Cl, CO and an adatom, a finer k-mesh than the energies' moved an energy of adsorption by up to 0.007 eV (0.5%), a wider cell (where the site was the same) by 0.009 eV (0.7%), and more held layers by 0.07 eV (5.0%), where the percentages are of those energies' mean size. The film is taken to be this form of the crystal, though it may grow in another, or be amorphous.", "method": "Plane-wave PAW DFT in our DFT code. rev-vdW-DF2 made the structures and vibrations, from starts that learned potentials proposed, and r²SCAN+rVV10, optB88-vdW and RPBE are single points on those structures. optB88-vdW is close kin to rev-vdW-DF2, so their agreement shows little, and RPBE has no dispersion, so it binds large fragments too weakly. A star marks what is adsorbed. Each fragment is alone in its cell on a clean face, where a film that grows is crowded and rough. Energies are electronic, with no zero-point energy unless they say so. The slab is Ni72Si36, with its lowest 48 atoms held, in a cell of 1.57 nm² by 25 Å, with a dipole correction. Its k-mesh is 2×2 shifted for structures and 2×2 shifted for energies, which are extrapolated from a Gaussian smearing of 0.2 eV. Each energy had a search for lower electronic states. rev-vdW-DF2's also tested for a magnet, and the other methods have spin only where it found one. Wavenumbers are with the slab held still, so by the reduced mass the stretch of a bond to one of its atoms is too low, by up to about half where that atom is much the lighter. Reactants and products are each at their lowest found, and apart, from runs that aren't among those timed here. Atoms count as bonded within 1.22 times the sum of their covalent radii plus 0.1 Å, and hollows of different stacking aren't told apart.", "search": "The learned potential PET-MAD began 18 scans and 40 guesses with the bonds half made, and refined the lowest, which it also tried at 24 other places. Another learned potential climbed from 32 copies of the lowest tops. DFT tried 3 of the lowest paths, and a lower one may exist. Moves between sites and conformers are taken to be faster than the step. One calculator jumped between all these structures, which is the likely cause of any warning on its trajectory's energy.", "known_errors": ["Against 15 barriers of small molecules on Ru, Rh, Ir and NiAl, derived from measurements (three are those of functionals that match molecular beams, one of them RPBE), the mean absolute error was 0.41 eV (46% of the mean size) in rev-vdW-DF2, 0.50 (55%) in r²SCAN+rVV10, 0.35 (39%) in optB88-vdW and 0.16 (18%) in RPBE. On average rev-vdW-DF2 put the 7 from the gas 0.56 eV (77%) too low, the 5 splittings on the surface 0.29 eV (31%) too low and the 3 recombinations 0.28 eV (22%) too high. In rev-vdW-DF2, 29 differences between them of over 0.2 eV (0.87 on average) were 58% off, and 86% had the right sign. So rev-vdW-DF2 missed our pass mark (0.2 eV and 25%, with differences under 50% off and 85% right in sign). RPBE met it. Trends between faces are barely tested. No measured case had a halogen, a precursor or a large ligand, or was on Mo or a silicide.", "In all 26 whole reactions that were checked against tabulated enthalpies (of metal halides, carbonyls and RuO₄), all four methods put the way from the gaseous precursor to the film too far uphill, by a mean 1.6 to 1.9 eV a molecule (47% to 57% of the mean size). Their spread doesn't show this error, and how it's shared among the steps is unknown.", "A random 162 steps were searched again on PET-MAD alone, about three times as hard and from another seed. In rev-vdW-DF2 its top was over 0.1 eV lower (about 14% of a typical barrier) in 24, and that much higher in 11. Only 10 of the lower ones were converged saddles that lead to the products, and those were at most 0.5 eV lower.", "As a test of the program alone, VASP made r²SCAN+rVV10 single points on the same structures for 1099 steps of smaller fragments without spin. Its barriers differed from our DFT code's by a mean 0.004 eV (0.6% of their mean size), and by at most 0.03."], "outcome": "The top is a saddle that was converged on DFT's forces, with a negative curvature along its mode. DFT relaxations from its two sides gave the structures before and after it. Those could stop at 0.05 eV/Å, so either may be a shelf and no true minimum.", "rates": {"about": "By transition-state theory, at kT/h over the highest in free energy of the top and the two sides, with no tunnelling, diffusion or count of equivalent paths. Where two fragments meet, a constant is per site, and is to be multiplied by both coverages. The adsorbate's atoms vibrate harmonically on a rigid slab, with imaginary modes and those under 50 cm⁻¹ raised to that, which understates the entropy of what is loosely bound.", "°C": [200, 300, 400], "backward": {"rev-vdW-DF2_zero_point_change_to_the_top_eV": 0.0, "rev-vdW-DF2_prefactor_over_the_top_at_300_°C_per_s": "9.1e+11", "log10_rate_constant_per_s": {"rev-vdW-DF2": [5.7, 6.8, 7.6], "r²SCAN+rVV10": [4.7, 5.9, 6.8], "optB88-vdW": [6.8, 7.7, 8.3], "RPBE": [4.1, 5.5, 6.4], "range": [2.7, 2.2, 1.9], "range_without_RPBE": [2.1, 1.8, 1.5]}}}, "in_rev-vdW-DF2": {"apart": {"Ni(PF3)2*": "Ni to 4 Ni and 1 Si; P to 1 Ni (×2)", "PF3*": "P to 1 Ni"}, "along_the_path": {"before": {"eV_against_the_top_on_the_structures_mesh": -0.08, "parting_Ni1–P7_Å": 2.5, "bonded": "Ni to 3 Ni and 1 Si; P to 1 Ni (×2)"}, "top": {"eV_against_the_top_on_the_structures_mesh": 0.0, "parting_Ni1–P7_Å": 2.64, "bonded": "Ni to 3 Ni and 1 Si; P to 1 Ni (×3)"}, "after": {"eV_against_the_top_on_the_structures_mesh": -0.31, "parting_Ni1–P7_Å": 3.29, "bonded": "Ni to 4 Ni and 1 Si; P to 1 Ni (×3)"}}, "at_the_top": {"bonds_to_the_slab_Å": {"Ni1–Si(s)": [2.24], "Ni1–Ni(s)": [2.38, 2.43, 2.69], "P3–Ni(s)": [2.49], "P7–Ni(s)": [2.09], "P11–Ni(s)": [2.09]}, "own_bonds_Å": {"Ni1–P3": 2.11, "F2–P3": 1.59, "P3–F4": 1.58, "P3–F5": 1.58, "Ni1–P7": 2.64, "F6–P7": 1.59, "P7–F8": 1.59, "P7–F9": 1.58, "F10–P11": 1.58, "P11–F12": 1.58, "P11–F13": 1.58}, "bader_charge_e": -0.28, "bader_charges_e": {"Ni1": -0.05, "F2": -0.78, "P3": 2.29, "F4": -0.79, "F5": -0.81, "F6": -0.79, "P7": 2.3, "F8": -0.8, "F9": -0.8, "F10": -0.81, "P11": 2.35, "F12": -0.8, "F13": -0.8}, "work_function_eV": {"clean": 4.96, "with_it": 5.41}, "d_band_centre_of_the_bonded_atoms_when_clean_eV": -1.44, "largest_move_of_a_slab_atom_Å": 0.6, "wavenumbers_cm-1": "59i 23 32 36 41 43 54 55 77 96 105 124 153 167 176 183 184 185 192 204 281 313 328 331 352 355 358 476 478 490 759 772 786 787 795 804 817 826 835", "structure_Å": "Ni1 0.00 0.00 1.15; F2 -0.83 0.81 3.83; P3 -1.54 0.72 2.40; F4 -2.81 -0.08 2.91; F5 -2.14 2.18 2.43; F6 0.67 -1.69 3.43; P7 0.40 -2.44 2.06; F8 1.03 -3.82 2.53; F9 -1.12 -2.83 2.32; F10 4.50 1.08 2.13; P11 3.02 0.57 1.86; F12 3.10 -0.68 2.81; F13 2.28 1.58 2.83; Si(s) 0.19 0.23 -1.07; Ni(s) 2.36 0.33 -0.11; Ni(s) 1.01 -1.95 0.12; Ni(s) -2.10 0.15 0.04"}}, "notes": ["Ni(PF3)3* has no energy, as it relaxed to Ni(PF3)* + 2 PF3*.", "Whatever has over nine atoms other than H is in a wider cell than the rest. Each energy is taken against its own cell's clean slab."], "run_times": ["a search for a fragment's poses with the learned potential PET-MAD (121 atoms): 1,901 s on 16 vCPUs (AMD EPYC).", "a search for a step's saddles with the learned potential PET-MAD (121 atoms): 2,136 s on 16 vCPUs (AMD EPYC).", "rev-vdW-DF2 search for a saddle and its ends in our DFT code, with the learned potential PET-MAD choosing the steps, 3 runs (121 atoms): 1,974 to 3,063 s each on 16 vCPUs (AMD EPYC, Intel Xeon).", "rev-vdW-DF2 relaxation of a slab in our DFT code (108 atoms): 70 s on 16 vCPUs (AMD EPYC).", "rev-vdW-DF2 single point on a slab in our DFT code, with a search for lower electronic states, 3 runs (108 to 121 atoms): 65 to 739 s each on 16 vCPUs (AMD EPYC).", "r²SCAN+rVV10 single point on a slab in our DFT code, with a search for lower electronic states, 2 runs (108 to 121 atoms): 272 to 365 s each on 16 vCPUs (AMD EPYC, Intel Xeon).", "optB88-vdW single point on a slab in our DFT code, with a search for lower electronic states, 2 runs (108 to 121 atoms): 60 to 76 s each on 16 vCPUs (AMD EPYC).", "RPBE single point on a slab in our DFT code, with a search for lower electronic states, 2 runs (108 to 121 atoms): 43 to 70 s each on 16 vCPUs (AMD EPYC).", "searches for saddles and their ends with a learned potential, and not DFT (121 atoms): 17 s on one shared H100.", "rev-vdW-DF2 force constants of an adsorbate by finite differences in our DFT code, 3 runs (121 atoms): 848 to 1,129 s each on 16 vCPUs (AMD EPYC, Intel Xeon)."]}